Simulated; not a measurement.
{"formula": "AsSe", "space_group": "P-3m1", "property": "surface energy and work function", "of": {"face": "(0 0 0 1)", "termination": "Se, with As at 1.45 Å, Se at 3.21 Å, As at 4.95 Å, Se at 6.42 Å and As at 9.14 Å beneath it as cut"}, "method": {"name": "r²SCAN+rVV10 on a slab", "program": "dft", "known_error": "In our r²SCAN tests, work functions were 0.2 eV too low on average and up to 0.7 (37 faces of 16 crystals), and five elements' mean surface energies within 21% of measurement; compounds' are untested."}, "notes": ["The surface stress is rough: in our test on one face of a metal, it went from 0.8 to 1.9 N/m with the mesh and the thickness.", "Layers, chains or molecules can stay where the learned potential left them, with forces under the limit, so the outer atoms' moves are unsure.", "The cut breaks no bond between nearest neighbours.", "The slab is bare and stoichiometric. A learned potential (PET-OMat) chose its cut and starting positions, from which r²SCAN+rVV10 relaxed it. A reconstruction may have been missed, and no other thickness was tried."], "caution": "The crystal's structure or ground state is in some doubt; see the notes after the results.", "structure": {"cell": {"a": 3.76, "c": 22.544}, "sites": [["As", "2c", 0, 0, 0.1303], ["As", "2d", "1/3", "2/3", 0.2856], ["As", "2d", "1/3", "2/3", 0.529], ["Se", "2c", 0, 0, 0.3504], ["Se", "2d", "1/3", "2/3", 0.0658], ["Se", "2d", "1/3", "2/3", 0.7918]], "relaxed_in": "r²SCAN+rVV10", "starting_structure": "a guess, made by putting other elements into a known structure and scaling its cell", "slab": {"atoms": 12, "thickness_A": 22.5, "surface_cell": {"a": 3.76, "b": 3.76, "gamma": 120.0}}}, "values": {"surface_energy_J_per_m2": 0.17, "cleavage_energy_meV_per_A2": 21.1, "work_function_eV": 4.69, "tensile_surface_stress_averaged_over_directions_N_per_m": 0.2, "outer_atoms_move_out_from_slab_middle_A": {"Se": 0.0}}, "ground_state": {"method": "r²SCAN+rVV10", "program": "dft", "energy_above_hull_meV_per_atom": 35, "magnetic_order": "none"}, "notes_on_the_results": {"notes": ["The slab has a gap of 0.13 eV, at whose middle the Fermi level is taken.", "The remaining notes are on the crystal's structure and ground state.", "Another structure of this formula, a measured one (COD 9013605) in space group P2_1/c, made of separate As₄Se₄ molecules, lies 30 meV per atom below the crystal.", "The ground state's bands, in r²SCAN+rVV10, touch or overlap only slightly, and that functional can close a real gap."]}, "run_times": {"this_property": ["The learned potential PET-OMat, first guess at the structure, which DFT may not use (12 atoms): 11 s on 4 vCPUs (AMD EPYC).", "The learned potential PET-OMat, screening and relaxations of candidate slabs (at most 128 atoms, 14 faces): 9.9 min on 16 vCPUs (AMD EPYC).", "r²SCAN+rVV10 relaxation in a fixed cell (12 atoms, 100 k-points, cell with vacuum, 5 steps): 12 s on 16 vCPUs (AMD EPYC).", "r²SCAN+rVV10 single point, 2 runs (12 atoms): 7 s (225 k-points, cell with vacuum) and 12 s (675 k-points) on 16 vCPUs (AMD EPYC).", "r²SCAN+rVV10 single point with band energies (12 atoms, 225 k-points, bands at 16 k-points, cell with vacuum): 9 s on 16 vCPUs (AMD EPYC).", "Together these used 2.8 vCPU-hours."]}}